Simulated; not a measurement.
{"formula": "KBa2LaF8", "space_group": "I-4m2", "property": "relaxed structure and formation energy", "method": {"name": "r²SCAN", "program": "dft", "known_error": "On oxides and halides in our tests, it missed measured formation enthalpies by 0.07 eV per atom and volumes by 1% on average. Its competing phases and elements may have used any of our builds. Put on one zero, their energies agreed within 0.13 meV per atom in nine of ten, but about one magnetic run in fifty ended in another state."}, "notes": ["A learned potential took the relaxation's first steps, and DFT finished it. No distortion of lower symmetry was looked for, except any that an order of spins or orbitals brings, so the crystal may be unstable against one.", "The hull is built from a list of measured and predicted phases of these elements, in the same method. Most of those were relaxed by a learned potential and then loosely by DFT, which in a few left the potential's cell as it was.", "A label such as Ba1 counts that element's sites, in the structure's order.", "The formation energy is relative to bcc K, bcc Ba, double hcp La and F₂ molecules.", "Our list of phases has no other structure of this formula, so none was compared.", "The gap of a halide in r²SCAN is typically 25 to 35% too narrow, by our tests."], "values": {"formation_energy_eV_per_atom": -4.092, "energy_above_hull_meV_per_atom": 12, "cohesive_energy_eV_per_atom": 5.42, "band_gap_eV": 7.41, "gap_is_direct": false, "least_direct_gap_eV": 7.43, "density_g_per_cm3": 4.52, "volume_Å3_per_atom": 18.49, "magnetic_order": "none", "dimensions_of_bonding": 3, "is_polar": false, "nearest_neighbours_Å": {"La–F": 2.45, "Ba–F": 2.66, "K–F": 2.72}, "neighbours": {"K": "8 F at 2.72 Å [KF₈ cube]", "Ba1": "8 F at 2.66 Å [BaF₈ cube]", "Ba2": "8 F at 2.67 Å [BaF₈ cube]", "La": "8 F at 2.45 Å [LaF₈ cube]", "F": "1 La at 2.45 Å, 2 Ba at 2.66 and 2.67 Å and 1 K at 2.72 Å"}, "lowest_mixture_of_other_formulas": [{"formula": "BaF2", "space_group": "Fm-3m", "share_of_atoms": 0.5, "formation_energy_eV_per_atom": -4.183, "structure_is_from": "the Materials Project"}, {"formula": "KLaF4", "space_group": "Pnma", "share_of_atoms": 0.5, "formation_energy_eV_per_atom": -4.025, "structure_is_from": "the Materials Project"}], "energy_above_that_mixture_meV_per_atom": 12}, "structure": {"cell": {"a": 6.04, "c": 12.164}, "sites": [["K", "2a", 0, 0, 0], ["Ba", "2b", 0, 0, 0.5], ["Ba", "2c", 0, 0.5, 0.25], ["La", "2d", 0, 0.5, 0.75], ["F", "16j", 0.2309, 0.2613, 0.6342]], "relaxed_in": "r²SCAN", "before_relaxation": {"source": "a calculated one from the Alexandria database", "space_group": "I-4m2", "cell": {"a": 6.102, "c": 12.333}, "sites": [["K", "2a", 0, 0, 0], ["Ba", "2b", 0, 0, 0.5], ["Ba", "2c", 0, 0.5, 0.25], ["La", "2d", 0, 0.5, 0.75], ["F", "16j", 0.2292, 0.262, 0.6349]]}}, "notes_on_the_results": {"notes": ["Through its 8 F, each Ba shares edges with 4 Ba and 4 La. Through its 8 F, La shares edges with 8 Ba. That count leaves out K.", "No moments survive from a start with parallel spins.", "The band gap is indirect, from the zone-boundary point k = (0, 0, 1) to Γ. The least direct gap lies at the zone-boundary point k = (0.5, 0, 0.5). Here k is in the reciprocal axes of the conventional cell."]}, "run_times": {"relaxation_and_ground_state": ["The learned potential PET-MAD, first guess at the structure, which DFT may not use (12 atoms): 11 s on 4 vCPUs (Intel Xeon).", "r²SCAN single point, 2 runs (12 atoms): 9 s (75 k-points, spin-polarised) and 16 s (200 k-points) on 4 vCPUs.", "r²SCAN relaxation (12 atoms, 75 k-points, 4 steps): 15 s on 4 vCPUs (Intel Xeon).", "r²SCAN single point with band energies, 2 runs (12 atoms, 75 k-points): 17 s (bands at 39 k-points) and 25 s (bands at 49 k-points) on 4 vCPUs (AMD EPYC).", "Together these used 6.2 vCPU-minutes."]}}